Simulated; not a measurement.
{"reaction": "[Zr(OH)₂(H₂O)₆]²⁺ + C₄H₆O₆ ⇌ [Zr(C₄H₄O₆)(H₂O)₆]²⁺ + 2 H₂O", "what": "Exchange of hydroxide, oxide or water for C₄H₆O₆, to give Zr(IV) with 1 × L-tartrate, at a net charge of +2", "ligand": {"name": "L-tartrate", "as_a_neutral_molecule": "C₄H₆O₆", "SMILES_without_its_movable_protons,_and_with_its_donors_numbered": "[O-:2]C(=[O:3])[C@H]([O-:1])[C@@H]([O-:6])C([O-:4])=[O:5]"}, "about": "An equilibrium in water at 25 °C and infinite dilution, of the sort that decides what wet etches, cleans and polishes dissolve and keep in solution. A complex here has one central atom, and is given in its lowest form found, with whatever number of bound waters that has. Ions and ligands are crossed to fill series, so many of these species would really precipitate, polymerise or react further, or form too slowly to be seen, and none of that is considered.", "series": ["Exchange of hydroxide, oxide or water for C₄H₆O₆, to give M(IV) with 1 × L-tartrate, at a net charge of +2", "Exchange of hydroxide, oxide or water for L, with a charge of 0, to give Zr(IV) with 1 × L, at a net charge of +2", "Exchange of hydroxide, oxide or water for C₄H₆O₆, to give Zr(IV) with n × L-tartrate, at a net charge of +2", "Exchange of hydroxide, oxide or water for C₄H₆O₆, to give Zr(IV) with 1 × L-tartrate, at a net charge of q"], "method": {"solvent": "There are two models of the water, both inside a continuum. The fuller one gives each solute 12 explicit outer waters, beyond any that are bound to its centre. The other has no outer waters. The continuum has no hydrogen bonds, and hydrates small or highly charged ions too weakly, so without outer waters a reaction that neutralises charge is often too favourable by many powers of ten.", "structures": "The learned potential OrbMol-v2, with a cheap continuum and corrections from DFT, searched the number of bound waters, the donors, the protons' places, the shape and the conformation. The lowest forms were then relaxed in B3LYP-D4 by PySCF, in C-PCM water with SMD's radii, with def2-SVP on H to F, def2-TZVP on heavier atoms (less the main groups' f functions), and diffuse functions on N, chalcogens and halogens. They were ranked by their free energy in ωB97M-V, the main method, less 8 kJ/mol for each bound water, which is our estimate of its gain from outer waters. The lowest was given outer waters, as were any close second and any likely form with one or two more bound waters, which may last only among outer ones. The lowest of those was then taken, by that method and the potential's vibrations, or by DFT's own where those were in doubt. It's used in every method. The model with no outer waters uses the form from which that cluster was begun, which needn't be its own lowest. Except under its clusters, a species is described below as it is with no outer waters.", "outer_waters": "The learned potential searched about 250 arrangements of the outer waters on that form, and B3LYP-D4 relaxed the whole of the likeliest cluster in which the solute keeps its protons and ligands. Its vibrations are from one-sided differences of DFT's forces, less the potential's estimate of their anharmonic error. A solute X has the chemical potential of X(H₂O)₁₂, less that of (H₂O)₁₂ at a twelfth of the liquid's concentration. One minimum so stands for the liquid's many arrangements. Bound waters may come off as it relaxes, which leaves more than 12 outer ones, and those further ones are subtracted at water's own chemical potential. The solute's conformation isn't searched again among the waters, so it may keep an inner hydrogen bond that they would really open. A free ligand, or an ion with only water's ligands, usually has the mean of two or three independent searches. Any CCSD(T) value with outer waters is ωB97M-V's, plus what CCSD(T) changes in the reaction without them, in which each proton is for this counted as H₃O⁺ less H₂O. There is none if a species has another form among the waters.", "free_energies": "All methods share the terms for nuclear motion: a rigid rotor with B3LYP-D4's unscaled harmonic vibrations, from differences of its forces, with Grimme's free-rotor entropy for modes under about 100 cm⁻¹. Small imaginary wavenumbers, which waters' nearly free turns often give, count as real. The terms include the spin's multiplicity and the symmetry number, which for a complex and its clusters is that of its donors on the nearest ideal polyhedron, halved if it's chiral and its ligand isn't. A linear complex has the whole molecule's, if that is larger. Other forms, conformers and orbital degeneracy aren't counted. Solutes are at 1 mol/L, and water is the pure liquid.", "stand_ins": "So it searched again, with a closed-shell element standing in for the centre, for the outer waters of [Zr(OH)₂(H₂O)₆]²⁺, and for the outer waters of [Zr(C₄H₄O₆)(H₂O)₆]²⁺. DFT relaxed both results with the real element, and the second was taken if it was clearly lower or a new form.", "energies": "Final energies are single points by PySCF, in the def2-TZVPD basis with density fitting, in SMD's continuum of water at 25 °C, with SMD18's radii for Br and I and at least 2 Å for each metal. Elements past Kr have def2's scalar-relativistic core potentials, and there is no other relativity, no spin–orbit coupling and no counterpoise correction. The second continuum is C-PCM, with 1.2 times the van der Waals radii (1.32 Å for H, and at least 2.4 Å for metals) and no surface tensions. The values in a vacuum are on the same structures. There most ions with two or more negative charges don't bind their last electrons, which only the basis holds in. ", "water": "With outer waters, a water molecule's chemical potential is the step from (H₂O)₁₂ to (H₂O)₁₃, by the means of about 16 searches of each. Without them, it's that of one molecule in the continuum, at 55.34 mol/L.", "properties": "Charges, spins and Wiberg's bond orders are of ωB97M-V's orbitals in SMD, in intrinsic atomic orbitals that are built on the free atoms' Hartree–Fock orbitals. The frontier levels are that calculation's too, where the lowest empty one is often a diffuse state, and the dipole is about the centre of mass.", "tests": "Of 464 species that were searched again with twice the starts, 13 came out over 14 kJ/mol lower with outer waters, which is 2.5 powers of ten in a constant, and 13 as much higher. The largest fall was 25 kJ/mol. Of 925 searches of outer waters on ions that had several, 1 ended over 25 kJ/mol above their middle one, or the lower of two. Such a stray is left out, but wouldn't be noticed in a complex with a ligand, which nearly always has only one. In 189 reactions with no outer waters, ωB97M-V/def2-QZVPPD was 2.9 kJ/mol from the main method on average (4.2% of their free energies' mean size). In 189 reactions with no outer waters, ωB97M-V by Psi4 was 0.9 kJ/mol from the main method on average (1.3% of their free energies' mean size).", "runs": "The runs below include those on rival forms, whose warnings needn't apply to the forms that are used."}, "results": [{"model": "with 12 outer waters", "equation": "[Zr(OH)₂(H₂O)₆]²⁺ + C₄H₆O₆ ⇌ [Zr(C₄H₄O₆)(H₂O)₆]²⁺ + 2 H₂O", "known_error": "We found too few measured constants of this sort to check it. As a rough guide, this is the check of our binding constants. Against 553 binding constants that were measured, or follow from measured constants, ωB97M-V's values with 12 outer waters were 2.5 powers of ten off on average (50% of their mean size), with a mean error of +1.8.", "scatter": "Independent searches of one solute's outer waters scatter by about 6 kJ/mol, which here is a standard deviation of about 1.4 in the value.", "log₁₀ K of exchange": {"ωB97M-V": 8.8, "PBE0-D3(BJ)": 10.3, "r²SCAN-D4": 8.4}, "agreement": "The 3 methods agree in sign, and span 1.9, or 22% of ωB97M-V's value. They share the structures and the model of the water, whose errors aren't in that spread."}, {"model": "with no outer waters", "equation": "[Zr(OH)₂(H₂O)₆]²⁺ + C₄H₆O₆ ⇌ [Zr(C₄H₄O₆)(H₂O)₆]²⁺ + 2 H₂O", "known_error": "We found too few measured constants of this sort to check it. As a rough guide, this is the check of our binding constants. Against 553 binding constants that were measured, or follow from measured constants, ωB97M-V's values with no outer waters were 9.3 powers of ten off on average (185% of their mean size), with a mean error of +9.3.", "log₁₀ K of exchange": {"ωB97M-V": 8.4, "PBE0-D3(BJ)": 9.0, "r²SCAN-D4": 7.9, "LC-ωPBE-D3(BJ)": 9.6}, "agreement": "The 4 methods agree in sign, and span 1.7, or 20% of ωB97M-V's value. They share the structures and the model of the water, whose errors aren't in that spread.", "in_another_continuum": {"ωB97M-V in C-PCM": 6.3}}], "free_energy's_parts_kJ_per_mol": {"ωB97M-V energy in a vacuum": 16.6, "ωB97M-V SMD solvation": -60.9, "B3LYP-D4 nuclear motion, with spin and symmetry": -3.3, "total with no outer waters": -47.7, "ωB97M-V change to the model with outer waters": -2.3, "total with 12 outer waters": -50.0}, "species": [{"species": "[Zr(OH)₂(H₂O)₆]²⁺", "spin": "singlet", "coordination_number": 8, "shape": "dodecahedral", "bonds_to_the_centre": [{"donor": "OH", "B3LYP-D4_lengths_Å": [1.996, 2.001], "ωB97M-V_bond_orders": [0.89, 0.87]}, {"donor": "H₂O", "B3LYP-D4_lengths_Å": [2.3, 2.323, 2.332, 2.338, 2.381, 2.392], "ωB97M-V_bond_orders": [0.33, 0.32, 0.32, 0.32, 0.28, 0.27]}], "ωB97M-V_charges_e": {"Zr": 1.77, "H₂O, on average": 0.18, "OH, on average": -0.44}, "most_positive_proton": {"on": "O", "ωB97M-V_charge_e": 0.444, "B3LYP-D4_bond_length_Å": 0.972}, "ωB97M-V_levels_eV": {"highest filled": -11.054, "lowest empty": 0.344}, "ωB97M-V_dipole_D": 14.17, "ωB97M-V_SMD_solvation_energy_kJ_per_mol": -979.8, "B3LYP-D4_zero_point_energy_kJ_per_mol": 458.8, "symmetry_number": 1.0, "searched": {"relaxations by the learned potential": 264, "constitutions ranked by DFT": 17, "forms that DFT began to relax": 6}, "other_forms": [{"form": "[Zr(OH)₂(H₂O)₅]²⁺", "spin": "singlet", "shape": "pentagonal bipyramidal", "donors": {"H₂O": 5, "OH": 2}, "free_energy_above_it_with_no_outer_waters_kJ_per_mol": {"ωB97M-V": -6.2, "PBE0-D3(BJ)": -12.3, "r²SCAN-D4": -5.9, "LC-ωPBE-D3(BJ)": -12.0}}, {"form": "[Zr(OH)₂(H₂O)₄]²⁺", "spin": "singlet", "shape": "octahedral", "donors": {"H₂O": 4, "OH": 2}, "free_energy_above_it_with_no_outer_waters_kJ_per_mol": {"ωB97M-V": -8.0, "PBE0-D3(BJ)": -19.2, "r²SCAN-D4": -4.3, "LC-ωPBE-D3(BJ)": -20.5}}], "forms_compared_with_outer_waters": {"about": "Each is from its own search, and as DFT left it. Their free energies are by ωB97M-V and the learned potential's vibrations, and are unsure by about 10 kJ/mol. ", "forms": [{"form": "[Zr(OH)₂(H₂O)₆]²⁺", "spin": "singlet", "shape": "dodecahedral", "donors": {"H₂O": 6, "OH": 2}, "free_energy_kJ_per_mol": 0}, {"form": "[Zr(OH)₂(H₂O)₅]²⁺", "spin": "singlet", "shape": "capped trigonal prismatic", "donors": {"H₂O": 5, "OH": 2}, "free_energy_kJ_per_mol": 5}]}, "its_clusters_with_outer_waters": [{"hydrogen_bonds_given_to_the_outer_waters": 10, "hydrogen_bonds_taken_from_them": 3, "ωB97M-V_charge_on_them_e": 0.53, "B3LYP-D4_bonds_to_the_centre_Å": {"OH": [2.053, 2.084], "H₂O": [2.242, 2.257, 2.299, 2.326, 2.329, 2.366]}, "ωB97M-V_chemical_potential_less_that_with_no_outer_waters_kJ_per_mol": -45.2}, {"hydrogen_bonds_given_to_the_outer_waters": 12, "hydrogen_bonds_taken_from_them": 3, "ωB97M-V_charge_on_them_e": 0.61, "B3LYP-D4_bonds_to_the_centre_Å": {"OH": [2.061, 2.082], "H₂O": [2.25, 2.255, 2.301, 2.322, 2.337, 2.343]}, "ωB97M-V_chemical_potential_less_that_with_no_outer_waters_kJ_per_mol": -49.7}]}, {"species": "C₄H₆O₆", "spin": "singlet", "the_ligands'_movable_protons_are_on": {"carboxyl O": 2, "alcohol O": 2}, "most_positive_proton": {"on": "O", "ωB97M-V_charge_e": 0.438, "B3LYP-D4_bond_length_Å": 0.977}, "ωB97M-V_most_negative_donor's_charge_e": -0.63, "ωB97M-V_levels_eV": {"highest filled": -10.452, "lowest empty": 0.773}, "ωB97M-V_dipole_D": 5.71, "ωB97M-V_SMD_solvation_energy_kJ_per_mol": -78.4, "B3LYP-D4_zero_point_energy_kJ_per_mol": 299.2, "symmetry_number": 1, "searched": {"relaxations by the learned potential": 220, "constitutions ranked by DFT": 1, "forms that DFT began to relax": 5}, "its_clusters_with_outer_waters": [{"hydrogen_bonds_given_to_the_outer_waters": 3, "hydrogen_bonds_taken_from_them": 6, "ωB97M-V_charge_on_them_e": 0.05, "ωB97M-V_chemical_potential_less_that_with_no_outer_waters_kJ_per_mol": 4.9}, {"hydrogen_bonds_given_to_the_outer_waters": 4, "hydrogen_bonds_taken_from_them": 5, "ωB97M-V_charge_on_them_e": 0.13, "ωB97M-V_chemical_potential_less_that_with_no_outer_waters_kJ_per_mol": 5.6}, {"hydrogen_bonds_given_to_the_outer_waters": 3, "hydrogen_bonds_taken_from_them": 4, "ωB97M-V_charge_on_them_e": 0.14, "ωB97M-V_chemical_potential_less_that_with_no_outer_waters_kJ_per_mol": -3.9}]}, {"species": "[Zr(C₄H₄O₆)(H₂O)₆]²⁺", "spin": "singlet", "coordination_number": 8, "shape": "square antiprismatic", "bonds_to_the_centre": [{"donor": "alcohol O of C₄H₄O₆", "B3LYP-D4_lengths_Å": [1.998], "ωB97M-V_bond_orders": [0.85]}, {"donor": "carboxyl O of C₄H₄O₆", "B3LYP-D4_lengths_Å": [2.148], "ωB97M-V_bond_orders": [0.54]}, {"donor": "H₂O", "B3LYP-D4_lengths_Å": [2.263, 2.277, 2.291, 2.298, 2.311, 2.317], "ωB97M-V_bond_orders": [0.38, 0.36, 0.35, 0.35, 0.33, 0.32]}], "ωB97M-V_charges_e": {"Zr": 1.81, "C₄H₄O₆": -0.99, "H₂O, on average": 0.2}, "the_ligands'_movable_protons_are_on": {"alcohol O": 1, "carboxyl O": 1}, "most_positive_proton": {"on": "O", "ωB97M-V_charge_e": 0.447, "B3LYP-D4_bond_length_Å": 0.972}, "ωB97M-V_levels_eV": {"highest filled": -10.203, "lowest empty": 0.355}, "ωB97M-V_dipole_D": 26.77, "ωB97M-V_SMD_solvation_energy_kJ_per_mol": -1057.5, "B3LYP-D4_zero_point_energy_kJ_per_mol": 636.8, "symmetry_number": 1, "searched": {"relaxations by the learned potential": 264, "constitutions ranked by DFT": 32, "forms that DFT began to relax": 9}, "B3LYP-D4_harmonic_wavenumbers_cm⁻¹": "25 28 52 57 63 85 105 109 128 142 150 156 164 170 176 191 194 198 206 213 219 227 234 251 266 274 282 287 305 308 321 327 344 351 382 387 405 437 446 471 492 554 557 568 601 610 622 627 650 661 683 684 699 787 850 897 913 962 998 1083 1148 1197 1218 1249 1292 1327 1338 1354 1384 1552 1555 1568 1571 1592 1630 1694 1784 3058 3114 3294 3589 3730 3732 3735 3736 3743 3776 3788 3809 3810 3814 3814 3828", "B3LYP-D4_atoms_Å": "Zr 0.000 0.000 0.000; O -1.655 0.055 1.368; C -1.469 0.376 2.614; O -2.349 0.409 3.468; C -0.001 0.718 2.924; O 0.723 0.685 1.732; C 0.577 -0.272 3.950; O 0.434 -1.612 3.490; C 2.060 0.047 4.171; O 2.910 -0.912 3.834; O 2.442 1.111 4.615; H 0.031 1.723 3.378; H 0.060 -0.136 4.911; O 2.238 -0.571 -0.079; O -1.551 1.353 -0.974; O 0.545 -0.306 -2.204; O -1.559 -1.382 -1.013; O 0.111 -2.084 0.876; O 1.073 1.937 -0.616; H 0.064 -2.176 4.186; H 2.400 -1.688 3.515; H 2.511 -1.298 -0.664; H 2.626 -0.757 0.793; H -1.309 2.014 -1.644; H -2.204 1.769 -0.386; H 0.162 -1.033 -2.721; H 1.400 -0.075 -2.603; H -1.916 -2.087 -0.448; H -2.321 -0.938 -1.422; H 0.260 -2.040 1.858; H 0.783 -2.684 0.514; H 1.956 2.060 -0.230; H 1.150 2.177 -1.555", "its_clusters_with_outer_waters": [{"hydrogen_bonds_given_to_the_outer_waters": 11, "hydrogen_bonds_taken_from_them": 3, "ωB97M-V_charge_on_them_e": 0.72, "B3LYP-D4_bonds_to_the_centre_Å": {"alcohol O of C₄H₄O₆": [2.059], "carboxyl O of C₄H₄O₆": [2.169], "H₂O": [2.217, 2.262, 2.266, 2.285, 2.294, 2.312]}, "ωB97M-V_chemical_potential_less_that_with_no_outer_waters_kJ_per_mol": -65.6}], "the_first_cluster's_B3LYP-D4_atoms_Å": "Zr 0.000 0.000 0.000; O -1.618 -0.541 1.339; C -1.504 -0.444 2.613; O -2.402 -0.738 3.415; C -0.133 0.083 3.062; O 0.623 0.377 1.926; C 0.570 -0.951 3.960; O 0.809 -2.124 3.204; C 1.854 -0.342 4.531; O 3.004 -0.669 3.980; O 1.809 0.437 5.470; H -0.306 0.987 3.673; H -0.086 -1.160 4.819; O 2.231 -0.281 -0.242; O -1.722 1.295 -0.524; O 0.474 0.354 -2.207; O -1.343 -1.389 -1.269; O 0.404 -2.197 0.523; O 0.755 2.135 -0.090; H 0.941 -2.884 3.790; H 2.948 -1.230 3.153; H 2.513 -0.794 -1.049; H 2.696 -0.715 0.516; H -1.698 1.924 -1.302; H -2.653 0.941 -0.439; H 0.446 -0.448 -2.778; H 1.324 0.818 -2.431; H -1.909 -2.060 -0.771; H -1.961 -0.902 -1.838; H 0.554 -2.281 1.495; H 1.164 -2.680 0.114; H 1.525 2.332 0.498; H 0.839 2.688 -0.908; O 2.564 2.240 1.944; H 3.426 1.844 1.746; H 1.963 1.473 2.120; O -4.387 -1.562 1.667; H -3.771 -1.289 2.392; H -5.215 -1.830 2.093; O -1.665 3.013 -2.555; H -0.714 3.264 -2.617; H -1.871 2.584 -3.400; O -2.927 -3.121 -0.080; H -3.477 -2.634 0.581; H -2.439 -3.782 0.434; O 0.392 -2.144 -3.349; H -0.326 -2.274 -2.698; H 0.028 -2.384 -4.215; O 3.514 -1.780 1.645; H 3.282 -2.581 1.121; H 4.480 -1.709 1.601; O 2.636 -3.538 -0.257; H 2.935 -3.098 -1.086; H 2.645 -4.492 -0.425; O 2.953 -1.830 -2.347; H 2.100 -1.999 -2.805; H 3.515 -1.363 -3.003; O 4.285 -0.257 -4.239; H 4.070 -0.453 -5.165; H 5.249 -0.138 -4.222; O -4.236 0.425 -0.277; H -4.587 0.045 -1.096; H -4.339 -0.284 0.401; O 1.010 3.609 -2.363; H 1.724 3.066 -2.764; H 1.352 4.514 -2.299; O 2.804 1.601 -2.825; H 3.331 1.018 -3.419; H 3.299 1.616 -1.990"}], "run_times": ["a search by a learned potential (OrbMol-v2, with a cheap continuum), with single points by B3LYP-D4 in C-PCM water in PySCF, 2 runs (3 to 26 atoms): 18 to 331 s each on 8 vCPUs (AMD EPYC).", "relaxation of the likeliest forms by B3LYP-D4 in C-PCM water, in PySCF, 3 runs (16 to 26 atoms): 200 to 623 s each on 8 vCPUs (AMD EPYC, Intel Xeon).", "a search by a learned potential (OrbMol-v2, with a cheap continuum), with single points and forces by B3LYP-D4 in C-PCM water in PySCF (26 atoms): 395 s on 8 vCPUs (AMD EPYC).", "relaxation of the likeliest forms by B3LYP-D4 in C-PCM water, in PySCF (3 atoms): 17 s on 4 vCPUs (AMD EPYC).", "vibrations by B3LYP-D4 in C-PCM water, in PySCF (3 atoms): 5 s on 4 vCPUs (AMD EPYC).", "def2-TZVPD single points in PySCF, in four functionals in SMD water, and in ωB97M-V also in C-PCM and a vacuum, 10 runs (3 to 23 atoms): 11 to 775 s each on 4 vCPUs (AMD EPYC, Intel Xeon).", "vibrations by B3LYP-D4 in C-PCM water, in PySCF, 5 runs (16 to 23 atoms): 182 to 570 s each on 16 vCPUs (AMD EPYC, Intel Xeon).", "a search of outer waters by a learned potential (OrbMol-v2, with a cheap continuum), 8 runs (52 to 69 atoms): 570 to 2,774 s each on 32 vCPUs (AMD EPYC, Intel Xeon).", "relaxation with outer waters by B3LYP-D4 in C-PCM water, in PySCF, 11 runs (52 to 59 atoms): 500 to 1,920 s each on 16 vCPUs (AMD EPYC, Intel Xeon).", "a search of outer waters by a learned potential (OrbMol-v2, with a cheap continuum), with a closed-shell stand-in for the centre, 5 runs (56 to 69 atoms): 1,024 to 2,615 s each on 32 vCPUs (AMD EPYC, Intel Xeon).", "def2-TZVPD single points in PySCF, in three functionals in SMD water, 2 runs (59 atoms): 894 to 949 s each on 32 vCPUs (AMD EPYC).", "def2-TZVPD single points in PySCF, in three functionals in SMD water, 5 runs (52 to 56 atoms): 994 to 1,164 s each on 16 vCPUs (AMD EPYC, Intel Xeon).", "vibrations with outer waters by B3LYP-D4 in C-PCM water, in PySCF, 17 runs (52 to 69 atoms): 1,365 to 6,874 s each on 32 vCPUs (AMD EPYC, Intel Xeon).", "a search by a learned potential (OrbMol-v2, with a cheap continuum), with single points by B3LYP-D4 in C-PCM water in PySCF (16 atoms): 230 s on 16 vCPUs (AMD EPYC).", "a search by a learned potential (OrbMol-v2, with a cheap continuum), with single points and forces by B3LYP-D4 in C-PCM water in PySCF (36 atoms): 1,306 s on 16 vCPUs (Intel Xeon).", "relaxation of the likeliest forms by B3LYP-D4 in C-PCM water, in PySCF (36 atoms): 2,082 s on 16 vCPUs (AMD EPYC).", "def2-TZVPD single points in PySCF, in four functionals in SMD water, and in ωB97M-V also in C-PCM and a vacuum, 3 runs (33 atoms): 1,266 to 1,675 s each on 8 vCPUs (AMD EPYC, Intel Xeon).", "def2-TZVPD single points in PySCF, in four functionals in SMD water, and in ωB97M-V also in C-PCM and a vacuum (36 atoms): 719 s on 16 vCPUs (AMD EPYC).", "vibrations by B3LYP-D4 in C-PCM water, in PySCF (33 atoms): 1,257 s on 32 vCPUs (AMD EPYC).", "relaxation with outer waters by B3LYP-D4 in C-PCM water, in PySCF, 2 runs (69 atoms): 1,263 to 1,404 s each on 32 vCPUs (AMD EPYC).", "def2-TZVPD single points in PySCF, in three functionals in SMD water (69 atoms): 2,376 s on 60 vCPUs (Intel Xeon)."]}